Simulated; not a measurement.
{"formula": "Y4AuTe2S", "space_group": "P2/m", "property": "Mössbauer parameters", "of": {"nucleus": "197Au"}, "method": {"name": "r²SCAN+rVV10", "program": "dft", "known_error": "Those of linear gold(I) were 11 to 38% too small, and those of square-planar gold(III) up to 1.9 mm/s off, most of all where the measured one is near zero."}, "notes": ["Spin–orbit coupling is left out, which can move the gradients at and beside Au and Te. In our tests it moved some heavy elements' by next to nothing, and Bi's in Bi₂Se₃ by over half.", "The line was fitted to shifts from −1.47 to +2.45 mm/s, so one outside that range may be further off."], "structure": {"cell": {"a": 7.348, "b": 4.08, "c": 7.397, "beta": 108.26}, "sites": [["Y", "2m", 0.2643, 0, 0.7824], ["Y", "2n", 0.2388, 0.5, 0.221], ["Au", "1a", 0, 0, 0], ["Te", "1f", 0, 0.5, 0.5], ["Te", "1g", 0.5, 0, 0.5], ["S", "1e", 0.5, 0.5, 0]], "relaxed_in": "r²SCAN+rVV10", "starting_structure": "a calculated one from the Alexandria database"}, "values": {"sites": {"Au": {"isomer_shift_mm_per_s": null, "quadrupole_splitting_mm_per_s": -3.34, "Vzz_1e21_V_per_m2": -29.0, "asymmetry": 0.73, "Vzz_axis": "at 67° to its shortest bond (to Y)"}}}, "ground_state": {"method": "r²SCAN+rVV10", "program": "dft", "energy_above_hull_meV_per_atom": 48, "magnetic_order": "none"}, "notes_on_the_results": {"notes": ["The parameters are for atoms at rest. Velocities are for the γ ray of 77.3 keV. The splitting has the sign of eQVzz, for the ground level's tabulated quadrupole moment Q of +547 mb (Stone, IAEA, INDC(NDS)-0833, 2021).", "At Au the isomer shift comes out as +8.34 mm/s.", "By Löwdin's projections in the DFT code, Au's d orbitals hold 9.51 electrons, and dxy + dx²−y² − (dxz + dyz)/2 − dz² is +0.02, with z along the axis of Vzz. These counts move charge from anions to cations, so they compare only between sites with like neighbours, and to about 0.03 electron. A positive imbalance makes Vzz more positive, but uneven p orbitals, which aren't counted, often outweigh it.", "The isomer shift is against a source in Pt, from the density at the nucleus by a straight line that is fitted to the measured shifts of 12 sites. It misses those by nearly a fifth of their range, so the shift isn't given as a value."]}, "run_times": {"this_property": ["r²SCAN+rVV10 single point with electric field gradients (8 atoms, 1,760 k-points): 81 s on 16 vCPUs (Intel Xeon).", "r²SCAN+rVV10 single point with electric field gradients on a coarser k-mesh as a check (8 atoms, 936 k-points): 68 s on 4 vCPUs (Intel Xeon).", "r²SCAN+rVV10 single point (8 atoms, 420 k-points): 10 s on 16 vCPUs (AMD EPYC).", "Together these used 29 vCPU-minutes."]}}